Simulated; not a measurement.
{"formula": "CoTe", "space_group": "P4/nmm", "property": "relaxed structure and formation energy", "method": {"name": "r²SCAN+rVV10", "program": "dft", "known_error": "On layered crystals in our tests, it missed measured formation enthalpies by 0.08 eV per atom and volumes by 1.9% on average. Its competing phases and elements may have used any of our builds. Put on one zero, their energies agreed within 0.13 meV per atom in nine of ten, but about one magnetic run in fifty ended in another state."}, "notes": ["A learned potential took the relaxation's first steps, and DFT finished it. No distortion of lower symmetry was looked for, except any that an order of spins or orbitals brings, so the crystal may be unstable against one.", "The values with spin–orbit coupling rest on a further run, with no atom moved and the spins started along c. All the others leave it out.", "The hull is built from a list of measured and predicted phases of these elements, in the same method. Most of those were relaxed by a learned potential and then loosely by DFT, which in a few left the potential's cell as it was.", "In our tests the cohesive energies of 22 transition metals missed by 0.4 eV per atom on average, and a compound carries its elements' errors in proportion.", "The states at the Fermi level are averaged over about 0.1 eV.", "r²SCAN+rVV10 can give a metal moments that are too large, or that the real one lacks, and can choose the wrong order.", "r²SCAN puts the magnetic metals Cr, Fe and Co too low in energy beside many of their compounds, so this crystal's energy above the hull may be too high."], "caution": "Some of these results are doubtful; see the notes after them.", "values": {"formation_energy_eV_per_atom": 0.005, "energy_above_hull_meV_per_atom": 149, "cohesive_energy_eV_per_atom": 3.74, "band_gap_eV": 0.0, "states_at_fermi_level_per_eV_per_atom": 0.68, "unenhanced_sommerfeld_coefficient_mJ_per_K2_per_mol_of_atoms": 1.61, "density_g_per_cm3": 7.04, "volume_Å3_per_atom": 21.98, "magnetic_order": "antiferromagnetic", "kind_of_order_is_decided_in_this_method": true, "net_moment_μB_per_formula_unit": 0.0, "formation_energy_with_spin_orbit_eV_per_atom": 0.012, "band_gap_with_spin_orbit_eV": 0.0, "states_at_fermi_level_with_spin_orbit_per_eV_per_atom": 0.69, "dimensions_of_bonding": 2, "is_polar": false, "nearest_neighbours_Å": {"Co–Te": 2.52}, "neighbours": {"Co": "4 Te at 2.52 Å and 4 Co at 2.70 Å [CoTe₄ tetrahedron, angles 98 to 115°]", "Te": "4 Co at 2.52 Å"}, "lowest_mixture_of_other_formulas": [{"formula": "CoTe2", "space_group": "Pnnm", "share_of_atoms": 0.75, "formation_energy_eV_per_atom": -0.192, "structure_is_from": "the Materials Project"}, {"formula": "Co", "share_of_atoms": 0.25}], "energy_above_that_mixture_meV_per_atom": 149}, "measured": ["Measured on CoTe (B8, P63/mmc): density 8.77 g/cm³.", "Measured on CoTe (NiAs type, P63/mmc): formation enthalpy -37.6 kJ/mol (298 K).", "Measured on CoTe (P63/mmc): formation enthalpy -39 kJ/mol (298 K).", "Measured on CoTe (NiAs type, P63/mmc): formation enthalpy -37.6 kJ/mol, or -0.195 eV/atom (298 K)."], "structure": {"origin_choice": 2, "cell": {"a": 3.811, "c": 6.054}, "sites": [["Co", "2a", 0.75, 0.25, 0], ["Te", "2c", 0.25, 0.25, 0.2713]], "relaxed_in": "r²SCAN+rVV10", "before_relaxation": {"source": "a calculated one from the Open Quantum Materials Database", "space_group": "P4/nmm", "origin_choice": 2, "cell": {"a": 3.734, "c": 5.993}, "sites": [["Co", "2a", 0.75, 0.25, 0], ["Te", "2c", 0.25, 0.25, 0.2718]]}}, "notes_on_the_results": {"notes": ["Through its 4 Te, Co shares edges with 4 Co, and corners with 4 Co (Co–Te–Co 98°).", "The strongest bonds, judged by their lengths, form layers, and the shortest contact between those is Te–Te at 3.86 Å.", "The formation energy is relative to ferromagnetic fcc Co (lower in r²SCAN+rVV10 than its usual form) and trigonal Te.", "Another structure of this formula, one from the Materials Project in space group P6_3/mmc, lies 66 meV per atom below the crystal. That structure has a formation energy of −0.061 eV per atom and 18.4 Å³ per atom, and is listed with 4 atoms in its primitive cell. On its own mesh of k-points, that structure's gap is zero in r²SCAN+rVV10 (a full calculation may find another magnetic order, and a gap that differs by about 1 eV). The Materials Project or the COD lists a sample in that space group.", "The relaxed crystal is itself among the listed phases, one built by analogy with a form of CoSe.", "In its magnetic order, a distortion strains the crystal by up to 0.9%, which is averaged out in the structure that is given."]}, "run_times": {"relaxation_and_ground_state": ["The learned potential PET-OMat, first guess at the structure, which DFT may not use (4 atoms): 7 s on 4 vCPUs (AMD EPYC).", "r²SCAN+rVV10 single point, 29 runs: from 4 s (4 atoms, 384 k-points, light settings) to 18 s (8 atoms, 200 k-points, spin-polarised, light settings) on 4 vCPUs (Intel Xeon), summing to 5.3 min.", "r²SCAN+rVV10 single point, 4 runs (spin-polarised, light settings): from 8 s (8 atoms, 192 k-points) to 11 s (16 atoms, 100 k-points) on 16 vCPUs (Intel Xeon), summing to 37 s.", "r²SCAN+rVV10 relaxation, 5 runs (4 atoms, spin-polarised): from 23 s (432 k-points, 5 steps) to 29 s (392 k-points, 8 steps) on 4 vCPUs (Intel Xeon), summing to 2.1 min.", "r²SCAN+rVV10 relaxation, 9 runs: from 10 s (4 atoms, 2,592 k-points, 6 steps) to 38 s (4 atoms, 2,268 k-points, spin-polarised, 6 steps) on 16 vCPUs, summing to 2.7 min.", "r²SCAN+rVV10 single point with band energies (8 atoms, 480 k-points, bands at 195 k-points, spin-polarised): 42 s on 16 vCPUs (Intel Xeon).", "r²SCAN+rVV10 single point with density of states (8 atoms, 128 k-points, 1,024-point k-mesh for the density of states, spin-polarised): 16 s on 16 vCPUs (Intel Xeon).", "r²SCAN+rVV10+SOC single point with density of states (8 atoms, 128 k-points, 1,024-point k-mesh for the density of states): 25 s on 16 vCPUs (AMD EPYC).", "Together these used 1.8 vCPU-hours."]}}